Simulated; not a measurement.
{"formula": "Mg2Si", "space_group": "Fm-3m", "property": "an insulator's gap by GW with its levels iterated, and r²SCAN's screening held", "method": {"name": "evGW₀, starting from the crystal as relaxed in r²SCAN", "program": "VASP 6.6.1; our DFT code", "as_run": ["evGW₀, by VASP on top of our DFT code's G₀W₀, on the structure that r²SCAN relaxed in our DFT code, without spin–orbit coupling or phonons. The levels in G are iterated, while the orbitals and the screening stay r²SCAN's."], "by_quantity": ["band gap, least direct gap: evGW₀"], "in_general": "The quasiparticle levels are put back into the Green's function until they reproduce themselves, while the orbitals and the screening stay r²SCAN's. That suits s and p semiconductors, and fails where r²SCAN's bands are poor. Spin–orbit coupling and phonons are left out. On nine simple solids it missed measured gaps, with phonons' effect removed, by 0.1 eV on average and 0.4 at worst. Our DFT code calculates the first step and VASP the further cycles. Our own scripts extrapolate the first step in plane waves and k-points, add the cycles' change, and interpolate onto denser bands."}, "notes": ["evGW₀, by VASP on top of our DFT code's G₀W₀, on the structure that r²SCAN relaxed in our DFT code, without spin–orbit coupling or phonons. The levels in G are iterated, while the orbitals and the screening stay r²SCAN's.", "Convergence: the first step is our DFT code's, extrapolated in its k-mesh and basis. What the cycles add to it is VASP's, on 27 k-points with the screening cut off at 100 eV. The numerical error is about ±0.09 eV, its largest part from the first step's extrapolations."], "structure": {"cell": {"a": 6.338}, "sites": [["Mg", "8c", 0.25, 0.25, 0.25], ["Si", "4a", 0, 0, 0]], "relaxed_in": "r²SCAN", "starting_structure": "a measured one from the Crystallography Open Database"}, "values": {"band_gap_by_evGW₀_in_eV": 0.81, "least_direct_gap_by_evGW₀_in_eV": 2.7}, "notes_on_the_results": {"notes": ["Band gap by evGW₀: 0.81 eV, indirect, from Γ to X. The least direct gap is 2.70 eV, at Γ.", "Between the two edge states r²SCAN gives a gap of 0.44 eV, one step of GW from it gives 0.77 and evGW₀ gives 0.81.", "One step keeps only the share Z of the correction, 0.75 at the top and 0.77 at the bottom, and iterating the levels restores part of the rest."], "on_the_method": {"caveats": ["The numerical error is about ±0.09 eV, its largest part from the first step's extrapolations."], "uncertainty_of_the_calculation": {"band gap": "0.09 eV"}}}, "run_times": {"this_calculation": ["Our DFT code, G₀W₀@r²SCAN quasiparticle energies with their ground state, 6 runs (3 atoms): from 2 s (2×2×2 k-mesh, 157 bands, 100 eV screening cutoff) to 4.8 min (2×2×2 k-mesh, 2,136 bands, 600 eV screening cutoff) on 4 vCPUs (Intel Xeon), summing to 8.2 min.", "Our DFT code, r²SCAN single point with band energies, 2 runs (3 atoms, 7×7×7 k-mesh): 1 s (bands at 24 k-points) and 1 s (bands at 3 k-points) on 4 vCPUs (Intel Xeon)."]}}